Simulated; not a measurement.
{"formula": "CsCe2Br6", "space_group": "P-31m", "property": "band gap", "method": {"name": "HSE06, without phonons or spin–orbit coupling", "program": "dft", "known_error": "We have no test on such magnets, and in our tests on 44 magnetic insulators of 3d metals HSE06 missed the measured gap by 0.7 eV on average."}, "notes": ["The least direct gap is taken within one spin.", "The remaining notes are on the crystal's structure and ground state.", "r²SCAN+U can choose the wrong magnetic order, or give one to a crystal that really has none."], "caution": "The crystal's structure or ground state is in some doubt; see the notes after the results.", "values": {"band_gap_eV": 0.71, "gap_type": "indirect", "valence_top_at": "A", "conduction_bottom_at": "M", "least_direct_gap_eV": 0.81, "least_direct_gap_at": "M", "sizes_of_the_largest_moments_within_atomic_spheres_μB": {"Ce": 1.3}}, "structure": {"cell": {"a": 7.868, "c": 7.747}, "sites": [["Cs", "1a", 0, 0, 0], ["Ce", "2d", "1/3", "2/3", 0.5], ["Br", "6k", 0.3751, 0, 0.2787]], "relaxed_in": "r²SCAN+U (U = 1 eV on Ce)", "starting_structure": "a calculated one from the Alexandria database"}, "ground_state": {"method": "r²SCAN+U", "program": "dft", "energy_above_hull_meV_per_atom": 27, "band_gap_eV": 0.1, "magnetic_order": "ferromagnetic", "kind_of_order_is_decided_in_this_method": false}, "notes_on_the_results": {"notes": ["Both edges belong to the majority spin.", "The remaining notes are on the crystal's structure and ground state.", "The magnetic order is undecided, since the lowest states are too close to rank with confidence.", "An order of the f orbitals strains the crystal by up to 0.4% and shifts atoms by up to 0.05 Å, which is averaged out in the structure that is given."]}, "run_times": {"this_property": ["HSE06 single point with band energies, 3 runs (9 atoms, 3×3×3 k-mesh, spin-polarised): from 9.1 min to 12 min (both of those: bands at 6 k-points) on 16 vCPUs (AMD EPYC), summing to 33 min.", "PBEsol+U single point, 2 runs (9 atoms, 8 k-points, spin-polarised): 10 to 29 s each on 4 vCPUs.", "PBEsol+U search for the lowest filling of the orbitals (9 atoms, 8 k-points, spin-polarised, light settings): 40 s on 4 vCPUs (Intel Xeon).", "Together these used 8.8 vCPU-hours."]}}